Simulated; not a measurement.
{"formula": "RbMgF3", "space_group": "Pm-3m", "property": "electronic permittivity and Born charges", "method": {"name": "HSE06 perturbation theory, with the ions held, on the structure from r²SCAN", "program": "dft", "known_error": "In our tests of HSE06 on 19 crystals without moments, the electronic permittivity was typically 2% from the measured one, and at worst 35% too low."}, "notes": ["The indices and the reflectance, at normal incidence, hold well below the gap and above the vibrations, and the polarisability is by Clausius and Mossotti's relation.", "Tensors have x along a and y in the plane of a and b, and a Born tensor is that of the atom at its site's listed position, with a row for each direction of the field.", "The structure's stability wasn't tested in HSE06.", "The remaining notes are on the crystal's structure and ground state.", "The gap of a halide in r²SCAN is typically 25 to 35% too narrow, by our tests."], "structure": {"cell": {"a": 4.06}, "sites": [["Rb", "1a", 0, 0, 0], ["Mg", "1b", 0.5, 0.5, 0.5], ["F", "3c", 0, 0.5, 0.5]], "relaxed_in": "r²SCAN", "starting_structure": "a calculated one from the Materials Project"}, "values": {"electronic_permittivity": 2.11, "refractive_index": 1.45, "principal_refractive_indices": [1.453, 1.453, 1.453], "birefringence": 0.0, "reflectance_below_the_gap": 0.034, "electronic_polarisability_Å3_per_formula_unit": 4.31, "electronic_permittivity_tensor": [[2.11, 0, 0], [0, 2.11, 0], [0, 0, 2.11]], "born_charges_e": [{"site": "Rb", "mean": 1.25}, {"site": "Mg", "mean": 2.09}, {"site": "F", "mean": -1.11, "tensor": [[-1.26, 0, 0], [0, -1.04, 0], [0, 0, -1.04]]}]}, "ground_state": {"method": "r²SCAN", "program": "dft", "energy_above_hull_meV_per_atom": 0, "magnetic_order": "none"}, "run_times": {"this_property": ["HSE06 single point (5 atoms, 32 k-points): 5 s on 16 vCPUs (Intel Xeon).", "HSE06 DFPT permittivity and Born charges with their ground state (5 atoms, 32 k-points, further k-points of its own for the field's response): 7 s on 16 vCPUs (AMD EPYC).", "Together these used 3.2 vCPU-minutes."]}}